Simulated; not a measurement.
{"material": "amorphous Al₀.₈Zn₀.₂O₁.₄ on monolayer WS₂", "family": "amorphous insulators on monolayer channels", "design": {"channel": "WS2", "host": "Al", "guest": "Zn", "share": 0.2, "nitrogen": 0}, "what": "one periodic stack of amorphous Al₀.₈Zn₀.₂O₁.₄ and monolayer WS₂, with two interfaces", "formula": "Al48W12Zn12H8O88S24", "method": "A stack is periodic, with one perfect trigonal prismatic sheet of 12 formula units between the two faces of a film of the insulator. The film was melted and quenched alone by the learned potential PET-MAD, with every mass set to 25 u, and four hydrogens on each face, which extra anions balance (two H₂O in an oxide). Restraints kept it within 21 Å, the anions apart, and each hydrogen on an anion near its face. That potential, with D3's dispersion, laid the sheet on the film and set the stack's height. Then r²SCAN+rVV10 relaxed its atoms for up to about eight steps at Γ, and r²SCAN at one other k-point lined up the sheet and the film's middle by the potentials at their atoms. The insulator's edges are medians over 6 cells of the glass alone, which PET-MAD quenched and r²SCAN relaxed. They are from PBE0 with 1/ε∞ of exact exchange, in one snapshot of PET-MAD's zero-point and 300 K vibrations. The sheet is cut from the 2H crystal, as r²SCAN+rVV10 relaxes that. Its edges are the free sheet's in HSE06, each moved as spin–orbit coupling moves r²SCAN's. The code is our DFT code, but for the crystal, the spin–orbit shifts and the glass's ε∞, which are VASP's.", "check_against_measurements": {"summary": "This method failed its check, against 20 barriers for holes by photoemission on MoS₂ and WS₂ of one or more layers. A change of insulator was 1.31 eV off (root mean square), where 0.5 was allowed and predicting no change gives 1.28. The values were 1.0 eV off, and the worst, one each of TiO₂ and ZnO, 2.5 eV. Three changes of channel on silica were 0.95 eV off, against 0.57. Six conduction edges by internal photoemission were from 0.4 eV too low to 1.4 eV too high. These figures are from before hydrogen was tethered to the anions in the melt. The channel's gap, which the barrier for electrons subtracts, is unchecked, as are the density, the permittivity and the bonds.", "properties": {}}, "caveats": ["The barriers rest on the dipoles of the film's faces, which the potential and the assumed amount of hydrogen set, and the standard errors leave that out. The potential feels no long-range field, and nothing keeps a film unpolarised. So a stack's barriers are for the film's middle, between faces whose own can differ by 2 eV. An insulator that is grown on a sheet may meet it quite differently, and its screening of the sheet's gap isn't included.", "A stack has a gap if r²SCAN gives it over 0.3 eV at its one k-point. The others are averaged in, and the mean is unsound if they are the majority.", "By our own rule, a cell is partly crystallised if its cations' strongest Bragg peak is over half a perfect crystal's. Glassy ones have 0.15 to 0.4 of it, and some lie between.", "The hybrid's gaps of these glasses can miss those of real films by about 2 eV either way. Silica's is 9.9 eV against a measured 8.9 (Afanas'ev and Stesmans, 2000).", "The quick quench leaves defects in some films, such as molecules of water, or silicon with under four anions."], "against_photoemission": "This very pair wasn't compared. In the check's Al₂O₃ on monolayer WS₂, the barrier for holes is 0.32 eV above one group's measured value. This design may miss by another amount.", "this_stack": {"electron_barrier_ev": 1.503, "hole_barrier_ev": 2.861, "r2scan_gap_at_one_k_point_ev": 2.473}, "mean_of_all_stacks": {"electron_barrier_ev": 1.305, "hole_barrier_ev": 3.057, "percent_with_a_gap": 100.0}, "partly_crystallised": false, "strongest_bragg_peak_of_the_cations": 0.186, "closest_pair_across_without_hydrogen": {"atoms": "S–O", "angstrom": 2.91}, "hydrogens_on_no_anion": 0, "quench_ps": 15.0, "structure_from_learned_potential": {"lattice_angstrom": [[10.97, 0.0, 0.0], [-5.485, 9.5, 0.0], [0.0, 0.0, 27.752]], "sites_fractional": [["W", 0.1648, 0.6606, 0.0559], ["S", 0.8314, 0.3268, 0.0], ["S", 0.832, 0.3269, 0.1124], ["W", 0.3315, 0.993, 0.0559], ["S", 0.9981, 0.6597, 0.9997], ["S", 0.9986, 0.6606, 0.1125], ["W", 0.165, 0.1596, 0.0558], ["S", 0.8315, 0.8269, 0.9999], ["S", 0.8316, 0.8264, 0.1126], ["W", 0.332, 0.493, 0.0557], ["S", 0.9973, 0.1594, 0.9998], ["S", 0.9987, 0.1605, 0.1122], ["W", 0.4971, 0.8255, 0.0564], ["S", 0.165, 0.4933, 0.9997], ["S", 0.1642, 0.4931, 0.1116], ["W", 0.4982, 0.3265, 0.0559], ["S", 0.1651, 0.9928, 0.9995], ["S", 0.1652, 0.9933, 0.1121], ["W", 0.6653, 0.6596, 0.056], ["S", 0.3316, 0.3264, 0.9995], ["S", 0.3313, 0.3269, 0.112], ["W", 0.832, 0.9927, 0.0565], ["S", 0.4983, 0.6603, 0.9998], ["S", 0.4988, 0.6599, 0.112], ["W", 0.6651, 0.1607, 0.0563], ["S", 0.3323, 0.8269, 0.9998], ["S", 0.3313, 0.8268, 0.1124], ["W", 0.8317, 0.4936, 0.0563], ["S", 0.499, 0.1595, 0.9997], ["S", 0.4979, 0.1599, 0.1122], ["W", 0.998, 0.8262, 0.056], ["S", 0.6652, 0.4931, 0.9997], ["S", 0.6644, 0.4931, 0.1124], ["W", 0.9976, 0.3262, 0.0559], ["S", 0.6641, 0.9919, 0.001], ["S", 0.6647, 0.9935, 0.1125], ["O", 0.2947, 0.4991, 0.4763], ["O", 0.1328, 0.4211, 0.283], ["O", 0.4431, 0.9263, 0.3578], ["Al", 0.665, 0.228, 0.5216], ["O", 0.6132, 0.1987, 0.8375], ["Al", 0.1828, 0.1387, 0.5622], ["O", 0.2468, 0.5619, 0.5642], ["O", 0.6989, 0.2132, 0.6485], ["O", 0.5592, 0.8944, 0.8401], ["Al", 0.0986, 0.7046, 0.4883], ["O", 0.7119, 0.7414, 0.4442], ["O", 0.4205, 0.1762, 0.3464], ["O", 0.8418, 0.3505, 0.376], ["O", 0.8463, 0.8432, 0.5618], ["O", 0.6429, 0.4168, 0.3247], ["Al", 0.3373, 0.5686, 0.3473], ["Al", 0.8367, 0.2189, 0.6085], ["O", 0.7066, 0.7145, 0.2429], ["Al", 0.9283, 0.1842, 0.7696], ["O", 0.2413, 0.1632, 0.7056], ["O", 0.783, 0.0761, 0.8062], ["O", 0.9696, 0.3856, 0.6206], ["O", 0.7211, 0.3345, 0.4695], ["O", 0.1763, 0.1346, 0.2923], ["O", 0.343, 0.4066, 0.3301], ["O", 0.408, 0.1131, 0.6188], ["O", 0.8262, 0.011, 0.4764], ["Al", 0.2684, 0.8083, 0.65], ["O", 0.0084, 0.2812, 0.4562], ["Zn", 0.9432, 0.1007, 0.4113], ["O", 0.6099, 0.8794, 0.3054], ["Al", 0.5736, 0.8883, 0.3795], ["O", 0.67, 0.7516, 0.6353], ["O", 0.0983, 0.039, 0.614], ["Al", 0.336, 0.0007, 0.3698], ["O", 0.7075, 0.9734, 0.7248], ["O", 0.1916, 0.8861, 0.6862], ["Al", 0.3697, 0.0096, 0.5672], ["O", 0.3311, 0.0159, 0.4318], ["O", 0.4452, 0.5595, 0.693], ["O", 0.2484, 0.0413, 0.5322], ["O", 0.563, 0.4105, 0.6362], ["O", 0.7514, 0.149, 0.9053], ["Al", 0.0827, 0.743, 0.2928], ["Al", 0.1338, 0.0076, 0.6736], ["Al", 0.2937, 0.0003, 0.8204], ["Al", 0.388, 0.6727, 0.7147], ["Al", 0.319, 0.3532, 0.4935], ["O", 0.4943, 0.4065, 0.5055], ["Al", 0.86, 0.4397, 0.4298], ["O", 0.7516, 0.023, 0.379], ["Zn", 0.4263, 0.9377, 0.469], ["O", 0.4288, 0.9966, 0.263], ["Zn", 0.6773, 0.2628, 0.3339], ["Al", 0.5713, 0.2568, 0.6262], ["O", 0.2949, 0.8423, 0.5891], ["O", 0.7174, 0.6035, 0.7041], ["Al", 0.796, 0.5675, 0.3468], ["O", 0.4812, 0.5482, 0.5913], ["O", 0.2767, 0.5956, 0.8334], ["Al", 0.2255, 0.5861, 0.2521], ["O", 0.0218, 0.1332, 0.5456], ["Al", 0.0366, 0.9732, 0.3201], ["Al", 0.5683, 0.2783, 0.7863], ["Al", 0.357, 0.6573, 0.5167], ["Al", 0.7174, 0.8024, 0.2951], ["O", 0.2163, 0.1916, 0.4651], ["Al", 0.6673, 0.8877, 0.783], ["O", 0.3424, 0.5881, 0.2104], ["O", 0.0059, 0.9693, 0.3842], ["O", 0.381, 0.1738, 0.7939], ["O", 0.1845, 0.5016, 0.3823], ["O", 0.9297, 0.6951, 0.6311], ["Al", 0.2056, 0.4652, 0.7907], ["O", 0.3103, 0.9947, 0.8815], ["Al", 0.2143, 0.1646, 0.769], ["Al", 0.647, 0.7162, 0.5726], ["Al", 0.292, 0.4569, 0.5982], ["O", 0.6293, 0.2122, 0.7381], ["Al", 0.3927, 0.7648, 0.8168], ["O", 0.8349, 0.0614, 0.6225], ["O", 0.5098, 0.0619, 0.5238], ["O", 0.4142, 0.8324, 0.686], ["O", 0.278, 0.7486, 0.4903], ["Al", 0.96, 0.9066, 0.7624], ["O", 0.0717, 0.8424, 0.4657], ["O", 0.4955, 0.6917, 0.3764], ["O", 0.1932, 0.3904, 0.6505], ["O", 0.0325, 0.5405, 0.4546], ["Zn", 0.6316, 0.4505, 0.4586], ["Al", 0.1367, 0.4566, 0.4427], ["O", 0.2614, 0.3458, 0.7739], ["O", 0.9957, 0.8343, 0.2732], ["O", 0.2079, 0.5446, 0.7334], ["O", 0.005, 0.2152, 0.3424], ["O", 0.3403, 0.6829, 0.3013], ["Al", 0.7897, 0.3038, 0.7046], ["O", 0.0013, 0.6548, 0.5416], ["O", 0.3106, 0.8606, 0.7954], ["Al", 0.1637, 0.2877, 0.3081], ["Zn", 0.5625, 0.0147, 0.7068], ["O", 0.4891, 0.7476, 0.7673], ["O", 0.0203, 0.0938, 0.7734], ["Al", 0.5874, 0.5765, 0.6602], ["O", 0.7108, 0.5959, 0.555], ["Zn", 0.2944, 0.3626, 0.7017], ["Zn", 0.911, 0.8041, 0.4259], ["O", 0.7321, 0.6933, 0.3434], ["O", 0.81, 0.2094, 0.5428], ["O", 0.8758, 0.9674, 0.2979], ["Al", 0.4703, 0.3563, 0.3501], ["O", 0.1573, 0.6281, 0.6539], ["O", 0.143, 0.6835, 0.2475], ["Zn", 0.0789, 0.5767, 0.589], ["Al", 0.4442, 0.8709, 0.2957], ["O", 0.1367, 0.9647, 0.7883], ["Al", 0.9308, 0.0042, 0.5905], ["Al", 0.6731, 0.0745, 0.8516], ["Zn", 0.0132, 0.4307, 0.3375], ["Zn", 0.3166, 0.0734, 0.2795], ["Al", 0.83, 0.0867, 0.3232], ["Al", 0.7467, 0.6251, 0.7668], ["O", 0.7754, 0.8006, 0.7842], ["O", 0.6547, 0.4597, 0.7917], ["Al", 0.8908, 0.6361, 0.689], ["O", 0.8988, 0.4831, 0.7], ["Zn", 0.154, 0.8035, 0.7505], ["Al", 0.5571, 0.4368, 0.5675], ["Al", 0.6155, 0.6419, 0.3949], ["Al", 0.0745, 0.4527, 0.678], ["O", 0.5217, 0.4583, 0.4033], ["Al", 0.8881, 0.701, 0.5725], ["O", 0.2843, 0.3198, 0.5592], ["O", 0.9335, 0.2753, 0.716], ["O", 0.6291, 0.3168, 0.5662], ["Al", 0.6678, 0.8552, 0.4758], ["O", 0.9589, 0.5992, 0.3262], ["O", 0.5531, 0.7553, 0.5255], ["O", 0.7497, 0.1737, 0.2915], ["O", 0.5483, 0.8813, 0.4426], ["Al", 0.9212, 0.1703, 0.5054], ["O", 0.8137, 0.572, 0.4125], ["O", 0.1842, 0.9039, 0.3311], ["Al", 0.2068, 0.0275, 0.4687], ["Zn", 0.7829, 0.9129, 0.6752], ["O", 0.0226, 0.3429, 0.8074], ["O", 0.96, 0.9254, 0.6982], ["O", 0.9421, 0.7164, 0.7518], ["H", 0.6783, 0.1188, 0.2677], ["H", 0.9193, 0.801, 0.2501], ["H", 0.3137, 0.5572, 0.1779], ["H", 0.6283, 0.6787, 0.221], ["H", 0.7724, 0.0974, 0.9285], ["H", 0.0013, 0.3363, 0.8412], ["H", 0.6017, 0.2336, 0.8681], ["H", 0.2945, 0.0492, 0.905]]}, "structure_after_r2scan": {"lattice_angstrom": [[10.97, 0.0, 0.0], [-5.485, 9.5, 0.0], [0.0, 0.0, 27.752]], "sites_fractional": [["W", 0.1738, 0.6646, 0.0695], ["S", 0.8397, 0.3302, 0.0128], ["S", 0.8405, 0.3309, 0.1262], ["W", 0.3407, 0.997, 0.0699], ["S", 0.0073, 0.6642, 0.0128], ["S", 0.0069, 0.6641, 0.1261], ["W", 0.1737, 0.164, 0.0697], ["S", 0.8415, 0.8315, 0.0127], ["S", 0.8409, 0.8302, 0.126], ["W", 0.3406, 0.4975, 0.0694], ["S", 0.0069, 0.1634, 0.013], ["S", 0.007, 0.1641, 0.1263], ["W", 0.5064, 0.8302, 0.0697], ["S", 0.1734, 0.4973, 0.0129], ["S", 0.1714, 0.4963, 0.1253], ["W", 0.5072, 0.3305, 0.0696], ["S", 0.1747, 0.9978, 0.0132], ["S", 0.1738, 0.9971, 0.1264], ["W", 0.6749, 0.6642, 0.0689], ["S", 0.3403, 0.3305, 0.0131], ["S", 0.3406, 0.3308, 0.1262], ["W", 0.8409, 0.9971, 0.0698], ["S", 0.507, 0.6641, 0.0128], ["S", 0.51, 0.6649, 0.1252], ["W", 0.6737, 0.1644, 0.0698], ["S", 0.3405, 0.831, 0.013], ["S", 0.3401, 0.8299, 0.1266], ["W", 0.8407, 0.4973, 0.0694], ["S", 0.507, 0.1635, 0.0131], ["S", 0.5072, 0.1642, 0.1264], ["W", 0.0074, 0.8307, 0.0695], ["S", 0.6738, 0.4966, 0.0127], ["S", 0.6742, 0.4977, 0.1259], ["W", 0.006, 0.3299, 0.0693], ["S", 0.6736, 0.9968, 0.0139], ["S", 0.6736, 0.9971, 0.1264], ["O", 0.2927, 0.4996, 0.4732], ["O", 0.127, 0.419, 0.2795], ["O", 0.446, 0.9324, 0.3541], ["Al", 0.6643, 0.229, 0.518], ["O", 0.6134, 0.1975, 0.8352], ["Al", 0.1822, 0.1378, 0.56], ["O", 0.2438, 0.5616, 0.561], ["O", 0.6953, 0.2129, 0.645], ["O", 0.5544, 0.8891, 0.8373], ["Al", 0.0972, 0.7051, 0.4847], ["O", 0.7111, 0.7424, 0.4406], ["O", 0.4219, 0.1788, 0.3418], ["O", 0.8392, 0.3508, 0.3718], ["O", 0.844, 0.8432, 0.5588], ["O", 0.6428, 0.4196, 0.3206], ["Al", 0.3359, 0.5711, 0.3449], ["Al", 0.8331, 0.2171, 0.6055], ["O", 0.7052, 0.714, 0.2397], ["Al", 0.9209, 0.1785, 0.7666], ["O", 0.2377, 0.1608, 0.7029], ["O", 0.7809, 0.0739, 0.8061], ["O", 0.9668, 0.3838, 0.6173], ["O", 0.7191, 0.334, 0.4655], ["O", 0.1753, 0.1367, 0.2886], ["O", 0.342, 0.4101, 0.3265], ["O", 0.4028, 0.1203, 0.613], ["O", 0.8258, 0.0113, 0.473], ["Al", 0.2674, 0.8073, 0.6466], ["O", 0.0059, 0.2814, 0.4532], ["Zn", 0.9427, 0.1004, 0.4084], ["O", 0.6051, 0.8757, 0.3017], ["Al", 0.5737, 0.8901, 0.3758], ["O", 0.6678, 0.7513, 0.6325], ["O", 0.095, 0.0374, 0.6112], ["Al", 0.336, 0.0036, 0.3658], ["O", 0.7083, 0.9756, 0.724], ["O", 0.19, 0.8851, 0.6824], ["Al", 0.3682, 0.0112, 0.5634], ["O", 0.3301, 0.0176, 0.4277], ["O", 0.4418, 0.5576, 0.6896], ["O", 0.2447, 0.0402, 0.5284], ["O", 0.5631, 0.4125, 0.6328], ["O", 0.7277, 0.1303, 0.9074], ["Al", 0.0836, 0.7448, 0.2877], ["Al", 0.1307, 0.0056, 0.6707], ["Al", 0.2915, 0.9968, 0.8158], ["Al", 0.3847, 0.6703, 0.7116], ["Al", 0.3161, 0.3525, 0.4901], ["O", 0.4916, 0.4057, 0.5019], ["Al", 0.8583, 0.4397, 0.426], ["O", 0.7516, 0.0232, 0.375], ["Zn", 0.4257, 0.9387, 0.4651], ["O", 0.424, 0.9943, 0.2584], ["Zn", 0.6733, 0.2627, 0.3297], ["Al", 0.5691, 0.2581, 0.6224], ["O", 0.2997, 0.8456, 0.5862], ["O", 0.7144, 0.6024, 0.7016], ["Al", 0.7965, 0.5694, 0.3429], ["O", 0.479, 0.5478, 0.5875], ["O", 0.2736, 0.5921, 0.8301], ["Al", 0.223, 0.5857, 0.2504], ["O", 0.0204, 0.1319, 0.5425], ["Al", 0.0355, 0.9745, 0.3159], ["Al", 0.5668, 0.2755, 0.784], ["Al", 0.3546, 0.6579, 0.5138], ["Al", 0.7158, 0.8031, 0.2916], ["O", 0.2154, 0.1927, 0.4602], ["Al", 0.6649, 0.8855, 0.7816], ["O", 0.3539, 0.5857, 0.2156], ["O", 0.0039, 0.968, 0.38], ["O", 0.3792, 0.1718, 0.7909], ["O", 0.1819, 0.5005, 0.3793], ["O", 0.9247, 0.6913, 0.6278], ["Al", 0.2006, 0.4619, 0.7874], ["O", 0.305, 0.9851, 0.8768], ["Al", 0.2107, 0.1627, 0.7663], ["Al", 0.6449, 0.7162, 0.5696], ["Al", 0.29, 0.4569, 0.5948], ["O", 0.6265, 0.2078, 0.7356], ["Al", 0.389, 0.7612, 0.8133], ["O", 0.832, 0.0603, 0.6197], ["O", 0.508, 0.064, 0.5199], ["O", 0.4126, 0.8306, 0.6831], ["O", 0.2766, 0.7493, 0.4867], ["Al", 0.9575, 0.9049, 0.7594], ["O", 0.0711, 0.8428, 0.4617], ["O", 0.4948, 0.6932, 0.3733], ["O", 0.1912, 0.3901, 0.6472], ["O", 0.0305, 0.5408, 0.4511], ["Zn", 0.6269, 0.4468, 0.4545], ["Al", 0.1346, 0.4564, 0.4398], ["O", 0.2577, 0.3436, 0.771], ["O", 0.9961, 0.8365, 0.2687], ["O", 0.2043, 0.5427, 0.7302], ["O", 0.0056, 0.2152, 0.3397], ["O", 0.3297, 0.6858, 0.3009], ["Al", 0.7862, 0.3013, 0.7015], ["O", 0.0006, 0.6563, 0.5383], ["O", 0.3089, 0.8577, 0.7904], ["Al", 0.1629, 0.2892, 0.305], ["Zn", 0.5577, 0.0105, 0.707], ["O", 0.4873, 0.7456, 0.764], ["O", 0.0162, 0.0912, 0.7705], ["Al", 0.5857, 0.5766, 0.6574], ["O", 0.7091, 0.5965, 0.5512], ["Zn", 0.291, 0.3597, 0.6985], ["Zn", 0.9099, 0.8037, 0.4224], ["O", 0.7323, 0.6954, 0.3399], ["O", 0.8074, 0.2077, 0.5398], ["O", 0.8742, 0.9683, 0.2938], ["Al", 0.4701, 0.3589, 0.3457], ["O", 0.1546, 0.6274, 0.6505], ["O", 0.1404, 0.6818, 0.2419], ["Zn", 0.074, 0.5742, 0.5859], ["Al", 0.4426, 0.8728, 0.2926], ["O", 0.1348, 0.9628, 0.7844], ["Al", 0.9287, 0.0041, 0.5875], ["Al", 0.6667, 0.0681, 0.8509], ["Zn", 0.0113, 0.4326, 0.334], ["Zn", 0.3152, 0.075, 0.275], ["Al", 0.832, 0.0893, 0.3198], ["Al", 0.7451, 0.623, 0.7643], ["O", 0.7734, 0.7984, 0.782], ["O", 0.6547, 0.457, 0.789], ["Al", 0.8867, 0.6334, 0.6858], ["O", 0.8954, 0.4807, 0.6968], ["Zn", 0.15, 0.7985, 0.7465], ["Al", 0.5559, 0.4377, 0.5637], ["Al", 0.6154, 0.6432, 0.3914], ["Al", 0.0713, 0.4514, 0.6747], ["O", 0.521, 0.4595, 0.3992], ["Al", 0.886, 0.701, 0.5691], ["O", 0.2806, 0.3191, 0.5555], ["O", 0.9291, 0.2717, 0.7127], ["O", 0.6298, 0.319, 0.5626], ["Al", 0.6669, 0.8556, 0.4726], ["O", 0.9602, 0.6026, 0.3221], ["O", 0.5513, 0.7562, 0.5223], ["O", 0.7494, 0.174, 0.2884], ["O", 0.5487, 0.8831, 0.4389], ["Al", 0.92, 0.17, 0.5025], ["O", 0.8123, 0.5719, 0.4085], ["O", 0.1854, 0.906, 0.3263], ["Al", 0.2053, 0.0285, 0.4647], ["Zn", 0.7792, 0.9128, 0.6731], ["O", 0.0177, 0.34, 0.8034], ["O", 0.9569, 0.9233, 0.6952], ["O", 0.9398, 0.7141, 0.7484], ["H", 0.6845, 0.1235, 0.2624], ["H", 0.92, 0.8051, 0.2455], ["H", 0.3337, 0.5128, 0.1926], ["H", 0.624, 0.6758, 0.219], ["H", 0.7307, 0.072, 0.9326], ["H", 0.9934, 0.3374, 0.8368], ["H", 0.6086, 0.2376, 0.8657], ["H", 0.3044, 0.0496, 0.8999]]}, "definitions": "The barrier for holes is the channel's valence edge less the insulator's, and that for electrons is the insulator's conduction edge less the channel's. By our own rule, the glass's valence edge passes over one filled level for every 20 anions, which in oxides usually puts it 0.2 to 0.7 eV under the highest, and with nitrogen can put it further. Its conduction edge passes over up to as many empty levels that are spread over fewer than ten atoms.", "run_times": ["r²SCAN and HSE06 on the channel in our DFT code, 2 runs (3 to 12 atoms): 22 to 28 s each on 16 vCPUs (AMD EPYC, Intel Xeon).", "melt, quench and vibrations of the glass with PET-MAD, 6 runs (132 atoms): 2,350 to 3,470 s each on 4 vCPUs (AMD EPYC).", "r²SCAN relaxation of the glass in our DFT code, 6 runs (132 atoms): 108 to 522 s each on 16 vCPUs (AMD EPYC, Intel Xeon).", "levels of the glass in our DFT code, once with HSE06 and twice with dielectric-dependent PBE0, 6 runs (132 atoms): 245 to 534 s each on 16 vCPUs (AMD EPYC, Intel Xeon).", "melt and quench of the film with PET-MAD, 16 runs (156 atoms): 2,107 to 2,993 s each on 4 vCPUs (AMD EPYC).", "relaxation of the sheet on the film with PET-MAD and D3, 16 runs (192 atoms): 374 to 849 s each on 4 vCPUs (AMD EPYC).", "r²SCAN+rVV10 relaxation of the stack in our DFT code, 16 runs (192 atoms): 47 to 209 s each on 16 vCPUs (AMD EPYC, Intel Xeon)."]}